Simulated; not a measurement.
{"formula": "FeNi9Cu2", "space_group": "P4/mmm", "property": "band gap", "method": {"name": "HSE06, without phonons or spin–orbit coupling", "program": "dft", "known_error": "In our tests HSE06 closed several narrow gaps, of up to 0.3 eV, and an optical one of 0.75 eV. A zero can also be false where the real crystal has a lower symmetry."}, "notes": ["The remaining notes are on the crystal's structure and ground state.", "r²SCAN puts the magnetic metals Cr, Fe and Co too low in energy beside many of their compounds, so one that has been made can seem unstable, most of all where that element is among its competing phases.", "r²SCAN can give a metal moments that are too large, or that the real one lacks, and can choose the wrong order."], "values": {"band_gap_eV": 0.0}, "structure": {"cell": {"a": 3.506, "c": 10.489}, "sites": [["Fe", "1a", 0, 0, 0], ["Ni", "1c", 0.5, 0.5, 0], ["Ni", "2e", 0, 0.5, 0.5], ["Ni", "2h", 0.5, 0.5, 0.333], ["Ni", "4i", 0, 0.5, 0.1658], ["Cu", "2g", 0, 0, 0.3342]], "relaxed_in": "r²SCAN", "starting_structure": "a calculated one from the Alexandria database"}, "ground_state": {"method": "r²SCAN", "program": "dft", "energy_above_hull_meV_per_atom": 36, "band_gap_eV": 0.0, "magnetic_order": "ferromagnetic"}, "notes_on_the_results": {"notes": ["Neither spin has a gap at the Fermi level in HSE06."]}, "run_times": {"this_property": ["HSE06 single point with band energies (12 atoms, 128 k-points, bands at 7 k-points, spin-polarised): 81 s on 16 vCPUs (AMD EPYC).", "HSE06 single point (12 atoms, 128 k-points, spin-polarised): 55 s on 16 vCPUs (AMD EPYC).", "Together these used 36 vCPU-minutes."]}}